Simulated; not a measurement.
{"formula": "ScGe2", "space_group": "Cmcm", "property": "dilute substitutional solute", "of": {"solute": "S"}, "method": {"name": "r²SCAN supercell, relaxed in a fixed cell and corrected for its strain", "program": "dft", "known_error": "In pure non-magnetic metals, plain r²SCAN missed 22 measured heats of solution by 0.13 eV on average and up to 0.5, 32 changes of volume by 0.6 Å³ and up to 3.8, with transition metals' the worst, and 18 bindings with a vacancy by 0.07 eV and up to 0.2, and all three heats at saturation were 0.3 to 0.7 eV too high; no compound was checked."}, "notes": ["One atom of S took the place of one of Ge or Sc in a supercell of 54 atoms that repeats every 9.5 Å, and the atoms were relaxed in the fixed cell. Each of three unlike sites was calculated.", "An element's sites are numbered in the order in which the structure lists them."], "values": {"replaces": "Ge", "site": ["Ge", "4c", 0, 0.4444, 0.25], "heat_of_solution_from_its_element_eV": -1.07, "chemical_potential_of_the_replaced_atom_for_that_heat_from_its_element_eV": 0.0, "heat_of_solution_at_saturation_eV": 1.52, "change_of_volume_Å3_per_solute_atom": -3.3}, "structure": {"cell": {"a": 3.862, "b": 15.099, "c": 3.786}, "sites": [["Sc", "4c", 0, 0.103, 0.25], ["Ge", "4c", 0, 0.4444, 0.25], ["Ge", "4c", 0, 0.7482, 0.25]], "relaxed_in": "r²SCAN", "starting_structure": "a calculated one from the Materials Project"}, "ground_state": {"method": "r²SCAN", "program": "dft", "energy_above_hull_meV_per_atom": 21, "magnetic_order": "none"}, "notes_on_the_results": {"notes": ["Its heat of solution on Ge1 is −1.07 eV, counted from orthorhombic S₈ (space group Fddd), so dissolving it gives off heat. By these energies the host lies above a mixture of other phases, and so can't grow in equilibrium. The conditions that those would set stand in for its growth, with a chemical potential, counted from the element at 0 K, of 0.00 eV for Ge. The heat would be −0.98 eV on Ge2 and 1.92 eV on Sc. At saturation the heat on Ge1 is 1.52 eV, with chemical potentials, counted from the elements at 0 K, of −2.60 eV for S and 0.00 eV for Ge, in equilibrium with solid ScGe from the Materials Project and solid Sc₃GeS₂ from Alexandria. That heat depends on how stable solid Sc₃GeS₂ really is, for which only a predicted structure was used. The higher the heat at saturation, the less dissolves. The host lies 21 meV per atom above its competing phases of other formulas, and is taken as level with them for the chemical potentials, which is a convention: setting them by the host and some of those phases could move a heat by many times that much.", "With the S on Ge1, relaxing moves the nearest atoms: 2 Ge by 0.38 Å outwards; 4 Sc by 0.12 Å inwards. The S ends 0.14 Å off the site, and as nearest neighbours has 6 Sc at 2.72 to 2.93 Å and 2 Ge at 2.82 Å. By the cell's stress and the host's bulk modulus, each atom of S would shrink the crystal by 3.3 Å³, or 18% of a mean atom's volume. This state has no moments, and no run started with one on the solute.", "On Ge2 the S would change the volume by +0.0 Å³, and has 4 Sc at 2.81 to 2.84 Å and 4 Ge at 2.83 Å. On Sc it would change the volume by +11.6 Å³, ends 1.11 Å off the site, and has 4 Ge at 2.46 to 2.51 Å.", "No site between the atoms was calculated. Each cell was relaxed again after the S had been pushed 0.3 Å off its place, so that no symmetry could hold it. That gained no more than 0.02 eV. A lower form may still have been missed. Zero-point motion and the entropy of vibrations are left out.", "The remaining notes are on the crystal's structure and ground state.", "An estimate puts this formula's other structure higher. It rests on a stored DFT result in the DFT code's r²SCAN."]}, "run_times": {"this_property": ["Choice of a supercell: 2 s on 16 vCPUs (AMD EPYC).", "r²SCAN single point (6 atoms, 1,296 k-points): 15 s on 4 vCPUs (AMD EPYC).", "r²SCAN single point, 2 runs (6 atoms, 1,296 k-points): 17 to 18 s each on 4 vCPUs (AMD EPYC).", "r²SCAN single point, 6 runs (54 atoms): from 40 s (16 k-points, spin-polarised) to 1.8 min (144 k-points) on 16 vCPUs (AMD EPYC), summing to 7.1 min.", "r²SCAN relaxation in a fixed cell, 9 runs (54 atoms, 16 k-points): from 25 s (4 steps) to 68 s (6 steps) on 16 vCPUs (AMD EPYC), summing to 6.3 min.", "Together these used 3.6 vCPU-hours.", "Its runs, timed or not, include those on the perfect crystal, but not any shared ones behind its elements' energies and its competing phases."]}}